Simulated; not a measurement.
{"formula": "Ge3P4", "space_group": "P-43m", "property": "band gap under pressure", "method": {"name": "r²SCAN, from cells of slightly less and more volume with the shape and atoms relaxed, at 0 K", "program": "dft", "known_error": "In our tests of r²SCAN on nine mostly stiff crystals without moments, the gap's dE/d ln V was on average 1.0 eV from the measured one and its dE/dP 7 meV per GPa, though a soft crystal's error per GPa can be many times that."}, "caution": "The crystal's structure or ground state is in some doubt; see the notes after the results.", "values": {"gap_slope_with_pressure_meV_per_GPa": -50.4, "gap_slope_with_log_volume_eV": 3.23, "least_direct_gap_slope_with_log_volume_eV": 2.74, "hydrostatic_bulk_modulus_GPa": 64.1}, "structure": {"cell": {"a": 5.226}, "sites": [["Ge", "3c", 0, 0.5, 0.5], ["P", "4e", 0.2228, 0.2228, 0.2228]], "relaxed_in": "r²SCAN", "starting_structure": "a calculated one from the Alexandria database"}, "ground_state": {"method": "r²SCAN", "program": "dft", "energy_above_hull_meV_per_atom": 45, "band_gap_eV": 0.4, "magnetic_order": "none"}, "notes_on_the_results": {"notes": ["With 2% less and more volume (steps of 0.02 in ln V), and the shape and atoms relaxed, the pressure changes by +1.33 and −1.23 GPa, which is a bulk modulus of 64.1 GPa.", "The r²SCAN gap changes by −67 meV when squeezed and by +63 meV when stretched, so dE/d ln V is 3.23 eV and dE/dP is −50.4 meV per GPa.", "The least direct gap changes by −56 meV when squeezed and by +54 meV when stretched, so its dE/d ln V is 2.74 eV and its dE/dP is −42.8 meV per GPa.", "The remaining notes are on the crystal's structure and ground state.", "In r²SCAN, a gap as narrow as this crystal's is often half the real one, or less."]}, "run_times": {"this_property": ["r²SCAN relaxation in a fixed cell, 3 runs (7 atoms, 256 k-points): from 7 s (2 steps) to 10 s (3 steps) on 4 vCPUs (AMD EPYC), summing to 26 s.", "r²SCAN single point with band energies, 3 runs (7 atoms, 256 k-points, bands at 16 k-points): 6 to 7 s each on 4 vCPUs (AMD EPYC), summing to 19 s.", "Together these used 3.0 vCPU-minutes."]}}